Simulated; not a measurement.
{"formula": "SrYCoO4", "space_group": "Aem2", "property": "lattice thermal conductivity", "of": {"temperature_K": 300}, "method": {"name": "harmonic phonons by finite displacements in r²SCAN+U", "program": "Our DFT code for the forces and phonopy 4.13 for the interpolation, with our own scripts for the force constants and sums", "known_error": "In our tests of r²SCAN, 11 of 136 crystals with a measured structure had an imaginary mode, and in 7 crystals whose lowest mode was at 20i to 73i cm⁻¹, VASP's lay within 9 cm⁻¹ of it."}, "notes": ["Its magnetic state has less symmetry than its space group, as has any distortion that comes with it, which can split modes, and where it makes two kinds of one named point, the softer is listed.", "Wavevectors q are in the reciprocal axes of the conventional cell.", "The remaining notes are on the crystal's structure and ground state.", "In a compound of low-spin Fe, Co or Ni without moments, the gap in r²SCAN+U can be too wide as well as too narrow."], "caution": "Some of these results are doubtful; see the notes after them.", "structure": {"cell": {"a": 5.315, "b": 5.274, "c": 11.897}, "sites": [["Sr", "4c", 0.2473, 0.25, 0], ["Y", "4c", 0.2665, 0.25, 0.2801], ["Co", "4c", 0.2489, 0.25, 0.6403], ["O", "4a", 0, 0, 0.1642], ["O", "4b", 0.5, 0, 0.1464], ["O", "4c", 0.2358, 0.25, 0.4698], ["O", "4c", 0.2841, 0.25, 0.8019]], "relaxed_in": "r²SCAN+U (U = 2.3 eV on Co)", "starting_structure": "a calculated one from the Materials Project"}, "values": {"conductivity_W_per_m_K": null}, "ground_state": {"method": "r²SCAN+U", "program": "our DFT code", "energy_above_hull_meV_per_atom": 52, "magnetic_order": "none"}, "notes_on_the_results": {"notes": ["No conductivity was calculated, since the Boltzmann equation needs every phonon to be real.", "There are imaginary modes at 1 of the 8 wavevectors that were calculated. The lowest calculated mode is 29i cm⁻¹ at the zone-boundary point q = (0, 0, 1). It has 58% of its kinetic energy on O and 41% on Y. O moves furthest. So the crystal would distort at 0 K, unless zero-point motion prevents it. Heat can make such a structure stable, which harmonic phonons can't show.", "The remaining notes are on the crystal's structure and ground state.", "The crystal's relaxation began in space group Cm with 14 atoms in the primitive cell, and ended within 0.03 Å of the higher symmetry of space group Aem2.", "In its magnetic order, a distortion shifts atoms by up to 0.07 Å, which is averaged out in the structure that is given."]}, "run_times": {"this_property": ["Our DFT code, r²SCAN+U single point, 379 runs: from 7 s (14 atoms, 192 k-points) to 94 s (28 atoms, 96 k-points) on 16 vCPUs, summing to 3.7 h.", "Our DFT code, r²SCAN+U DFPT permittivity and Born charges with their ground state (14 atoms, 96 k-points, further k-points of its own for the field's response): 3.1 min on 16 vCPUs (Intel Xeon).", "phonopy, phonon spectrum and thermal properties from given force constants (14 atoms): 7 s on 4 vCPUs (AMD EPYC).", "phonopy, phonon density of states from given force constants (14 atoms): 4 s on 4 vCPUs (AMD EPYC).", "Together these used 61 vCPU-hours."]}}